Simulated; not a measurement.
{"formula": "Ni2ScSbO6", "space_group": "R3", "property": "surface energy and band edges", "of": {"face": "(0 1 -1 2)", "terminations": ["O, with O at 0.12 Å and 2 Ni at 0.45 Å beneath it as cut", "2 O, with ScSb at 0.38 Å beneath it as cut"]}, "method": {"name": "r²SCAN+U (U = 2.4 eV on Ni) on a slab", "program": "dft"}, "notes": ["The cut breaks 7.0 Ni–O (2.04 to 2.05 Å), 3.5 Sb–O (1.97 Å) and 3.5 Sc–O (2.05 Å) bonds per nm², for the two new faces together.", "The slab's two sides differ, so its energy and stress are their means, and any pair of numbers is in the order of the terminations.", "With a U, the d or f electrons at a face may have several states, and no other was sought.", "The slab is bare and stoichiometric. A learned potential (PET-OMat) chose its cut.", "The values leave out spin–orbit coupling.", "The remaining notes are on the crystal's structure and ground state.", "In our tests on oxides of divalent Mn or Ni, the gap in r²SCAN with a U was mostly too narrow, by up to 1.8 eV.", "r²SCAN+U can choose the wrong magnetic order, or give one to a crystal that really has none."], "caution": "Some of these results are doubtful; see the notes after them.", "structure": {"cell": {"a": 5.174, "c": 14.066}, "sites": [["Ni", "3a", 0, 0, 0], ["Ni", "3a", 0, 0, 0.4951], ["Sc", "3a", 0, 0, 0.2033], ["Sb", "3a", 0, 0, 0.6967], ["O", "9b", 0.0298, 0.3472, 0.7642], ["O", "9b", 0.0375, 0.6667, 0.269]], "relaxed_in": "r²SCAN+U (U = 2.4 eV on Ni)", "starting_structure": "a calculated one from the Materials Project", "slab": {"atoms": 50, "thickness_A": 18.9, "surface_cell": {"a": 5.17, "b": 5.56, "gamma": 90.0}}}, "values": {"mean_surface_energy_J_per_m2": null, "ionisation_energy_eV": null, "electron_affinity_eV": null}, "ground_state": {"method": "r²SCAN+U", "program": "dft", "energy_above_hull_meV_per_atom": 0, "magnetic_order": "ferrimagnetic"}, "notes_on_the_results": {"notes": ["As cut, the slab has an electric field inside, from a polar cut or from charge that passes between its sides, and it wasn't relaxed. Another termination of this face needn't have one. Such a field tilts a slab's levels, and makes its energy depend on its thickness. So its figures are unreliable, and none is given as a value.", "The remaining notes are on the crystal's structure and ground state.", "Its opposed Ni moments are equal, as in an antiferromagnet, and it counts as ferrimagnetic only because no symmetry relates their sites."], "on_the_method": {"known_error": "None applies, since it gives no value."}}, "run_times": {"this_property": ["The learned potential PET-OMat, first guess at the structure, which DFT may not use (10 atoms): 11 s on 4 vCPUs (AMD EPYC).", "The learned potential PET-OMat, screening and relaxations of candidate slabs, 6 runs (at most 96 atoms): from 53 s (1 face) to 3.8 min (14 faces) on 16 vCPUs, summing to 11 min.", "r²SCAN+U single point, 21 runs (spin-polarised): from 16 s (20 atoms, 63 k-points) to 37 min (100 atoms, 64 k-points, cell with vacuum) on 16 vCPUs (AMD EPYC), summing to 1.8 h.", "r²SCAN+U single point, 2 runs (spin-polarised, cell with vacuum): 8.8 min (80 atoms, 70 k-points) and 17 min (100 atoms, 77 k-points) on 32 vCPUs (AMD EPYC).", "r²SCAN+U single point, 4 runs (10 atoms, spin-polarised): from 18 s (96 k-points) to 26 s (112 k-points) on 4 vCPUs (AMD EPYC), summing to 91 s.", "r²SCAN+U single point, 3 runs (spin-polarised): from 53 s (10 atoms, 2,030 k-points) to 15 min (50 atoms, 70 k-points, cell with vacuum) on 16 vCPUs, summing to 17 min.", "r²SCAN+U single point, 2 runs (spin-polarised): 24 s (10 atoms, 120 k-points) and 4.5 min (40 atoms, 12 k-points, cell with vacuum) on 4 vCPUs (Intel Xeon).", "r²SCAN+U relaxation in a fixed cell (40 atoms, 9 k-points, spin-polarised, cell with vacuum, 6 steps): 6 s on one H100 GPU.", "r²SCAN+U relaxation in a fixed cell, 2 runs (50 atoms, spin-polarised, cell with vacuum): 65 s (6 k-points, 6 steps) and 3.2 min (35 k-points, 5 steps) on 16 vCPUs (AMD EPYC).", "r²SCAN+U relaxation in a fixed cell, 2 runs (spin-polarised, cell with vacuum, 6 steps): 69 s (60 atoms, 9 k-points) and 10 min (80 atoms, 35 k-points) on 16 vCPUs (AMD EPYC).", "r²SCAN+U single point with band energies (60 atoms, 12 k-points, bands at 29 k-points, spin-polarised, cell with vacuum): 2.9 min on 16 vCPUs (AMD EPYC).", "r²SCAN+U single point with band energies (10 atoms, 4×4×4 k-mesh, bands at 1 k-point, spin-polarised): 9 s on 4 vCPUs (AMD EPYC).", "HSE06 single point with band energies (10 atoms, 4×4×4 k-mesh, bands at 1 k-point, spin-polarised): 25 s on 16 vCPUs (AMD EPYC).", "HSE06 single point, 2 runs (spin-polarised, cell with vacuum): 2.8 min (40 atoms, 6 k-points) and 9.3 min (50 atoms, 12 k-points) on 16 vCPUs (AMD EPYC).", "Together these used 59 vCPU-hours and 6 s of an H100.", "These runs were for 7 cuts of its faces together."]}}